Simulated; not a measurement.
{"formula": "NaCrF4", "space_group": "P2_1/c", "property": "band gap and magnetic moments under pressure", "method": {"name": "r²SCAN+U (U = 1 eV on Cr), from cells of slightly less and more volume with the shape and atoms relaxed, at 0 K", "program": "dft", "known_error": "In our tests of r²SCAN on nine mostly stiff crystals without moments, the gap's dE/d ln V was on average 1.0 eV from the measured one and its dE/dP 7 meV per GPa, though a soft crystal's error per GPa can be many times that, and those tests say nothing of a magnet's slopes."}, "notes": ["The remaining notes are on the crystal's structure and ground state.", "In our tests on five chlorides and bromides, the gap in r²SCAN with a U was up to 1.5 eV too narrow. We have tested no fluoride, whose gap may be several eV too narrow.", "r²SCAN+U can choose the wrong magnetic order, or give one to a crystal that really has none."], "caution": "Some of these results are doubtful; see the notes after them.", "structure": {"cell": {"a": 7.785, "b": 5.287, "c": 7.363, "beta": 100.58}, "sites": [["Na", "4e", 0.1404, 0.219, 0.3863], ["Cr", "4e", 0.3316, 0.7408, 0.2011], ["F", "4e", 0.1269, 0.5491, 0.188], ["F", "4e", 0.1966, 0.0225, 0.1226], ["F", "4e", 0.333, 0.6362, 0.95], ["F", "4e", 0.4547, 0.0685, 0.7964]], "relaxed_in": "r²SCAN+U (U = 1 eV on Cr)", "starting_structure": "a measured one from the Crystallography Open Database"}, "values": {"gap_slope_with_pressure_meV_per_GPa": 21.2, "gap_slope_with_log_volume_eV": -1.02, "least_direct_gap_slope_with_log_volume_eV": -0.86, "log_moment_slope_with_log_volume": 0.01, "hydrostatic_bulk_modulus_GPa": 48.1}, "ground_state": {"method": "r²SCAN+U", "program": "dft", "energy_above_hull_meV_per_atom": 0, "band_gap_eV": 3.54, "magnetic_order": "antiferromagnetic"}, "notes_on_the_results": {"notes": ["With 2% less and more volume (steps of 0.02 in ln V), and the shape and atoms relaxed, in the same magnetic order, the pressure changes by +1.01 and −0.91 GPa, which is a bulk modulus of 48.1 GPa. Each 1% of volume changes a by 0.53%, b by 0.28% and c by 0.26%, and the angles too.", "The r²SCAN+U gap changes by +20 meV when squeezed and by −20 meV when stretched, so dE/d ln V is −1.02 eV and dE/dP is 21.2 meV per GPa.", "The least direct gap changes by +17 meV when squeezed and by −17 meV when stretched, so its dE/d ln V is −0.86 eV and its dE/dP is 18.0 meV per GPa.", "The integral of the spin density's size, which is 0.51 μB per atom, changes by −0.01% when squeezed and by +0.01% when stretched, so d ln m/d ln V is 0.01.", "A slope of under 1 eV in the volume is within the method's error, so even its sign is unsure.", "The remaining notes are on the crystal's structure and ground state.", "In rougher runs, whose k-points may differ, another magnetic order lies only 2.3 meV per Cr above the one that is given, and has a gap in r²SCAN+U that is about 0.4 eV narrower."]}, "run_times": {"this_property": ["r²SCAN+U relaxation in a fixed cell, 9 runs (24 atoms, 128 k-points, spin-polarised): from 53 s (3 steps) to 99 s (6 steps) on 16 vCPUs (AMD EPYC), summing to 11 min.", "r²SCAN+U single point with band energies, 3 runs (24 atoms, 128 k-points, spin-polarised): from 31 s to 41 s (both of those: bands at 37 k-points) on 16 vCPUs (AMD EPYC), summing to 1.8 min.", "Together these used 3.4 vCPU-hours."]}}